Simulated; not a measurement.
{"formula": "Rb2ReF7", "space_group": "C2/c", "property": "Bader charges", "method": {"name": "r²SCAN, with Bader's analysis of the density", "program": "our DFT code", "known_error": "In our tests on over 100 crystals, our DFT code's and VASP's mean charges of an element differed by 0.01 e in the median, and by about 0.3 e at most, in perchlorates, where our DFT code's match a calculation with all the electrons."}, "notes": ["A Bader charge is not an oxidation state: in a salt it's usually smaller, and in an alloy it also counts how the atoms share the space.", "Our own script averages the atoms' charges, and gives any maximum of the density on a bond between two like atoms of a non-metal or metalloid to those atoms.", "The values leave out spin–orbit coupling.", "The remaining notes are on the crystal's structure and ground state.", "With spin–orbit coupling a gap in r²SCAN is usually too narrow, so it needn't be nearer the real one than the gap without.", "The magnetic orders were compared without spin–orbit coupling, which is strong on Re, and can change which is lowest.", "r²SCAN can choose the wrong magnetic order, or give one to a crystal that really has none."], "caution": "The crystal's structure or ground state is in some doubt; see the notes after the results.", "structure": {"cell": {"a": 14.236, "b": 6.374, "c": 10.276, "beta": 134.67}, "sites": [["Rb", "8f", 0.1595, 0.1845, 0.2383], ["Re", "4e", 0, 0.7087, 0.25], ["F", "4e", 0, 0.4036, 0.25], ["F", "8f", 0.0828, 0.0414, 0.9073], ["F", "8f", 0.0937, 0.2976, 0.6753], ["F", "8f", 0.1597, 0.3833, 0.9921]], "relaxed_in": "r²SCAN", "starting_structure": "a calculated one from the Alexandria database"}, "values": {"mean_charges_e": {"Rb": 0.93, "Re": 2.9, "F": -0.68}, "mean_basin_volumes_Å3": {"Rb": 26.1, "Re": 9.6, "F": 14.8}}, "ground_state": {"method": "r²SCAN", "program": "our DFT code", "energy_above_hull_meV_per_atom": 17, "magnetic_order": "antiferromagnetic", "kind_of_order_is_decided_in_this_method": false}, "notes_on_the_results": {"notes": ["The remaining notes are on the crystal's structure and ground state.", "The crystal lies 17 meV per atom above another structure of this formula, one built by analogy with a form of Rb₂TaF₇, in space group Pmmn.", "The magnetic order is undecided, since the lowest states are too close to rank with confidence.", "Without a U, the gap in r²SCAN of a compound with moments on an open d shell can be several times too narrow."]}, "run_times": {"this_property": ["Our DFT code, r²SCAN single point with Bader charges (20 atoms, 135 k-points, spin-polarised): 38 s on 16 vCPUs (AMD EPYC)."]}}